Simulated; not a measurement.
{"formula": "LiMn3Se2S4", "space_group": "P-3m1", "property": "relaxed structure and formation energy", "method": {"name": "r²SCAN+rVV10", "program": "dft", "known_error": "On layered crystals in our tests, it missed measured formation enthalpies by 0.08 eV per atom and volumes by 1.9% on average. Its competing phases and elements may have used any of our builds. Put on one zero, their energies agreed within 0.13 meV per atom in nine of ten, but about one magnetic run in fifty ended in another state."}, "notes": ["A learned potential took the relaxation's first steps, and DFT finished it. No distortion of lower symmetry was looked for, except any that an order of spins or orbitals brings, so the crystal may be unstable against one.", "The hull is built from a list of measured and predicted phases of these elements, in the same method. Most of those were relaxed by a learned potential and then loosely by DFT, which in a few left the potential's cell as it was.", "In our tests the cohesive energies of 22 transition metals missed by 0.4 eV per atom on average, and a compound carries its elements' errors in proportion.", "The states at the Fermi level are averaged over about 0.1 eV.", "A label such as Mn1 counts that element's sites, in the structure's order.", "Our list of phases has no other structure of this formula, so none was compared.", "Without a U, r²SCAN+rVV10 can turn an insulating sulfide or selenide with moments into a metal, as r²SCAN did GaV₄S₈ in our tests, though most such metals had no gap in HSE06 either.", "r²SCAN+rVV10 can give a metal moments that are too large, or that the real one lacks, and can choose the wrong order."], "caution": "Some of these results are doubtful; see the notes after them.", "values": {"formation_energy_eV_per_atom": -0.89, "energy_above_hull_meV_per_atom": 28, "cohesive_energy_eV_per_atom": 3.86, "band_gap_eV": 0.0, "states_at_fermi_level_per_eV_per_atom": 0.33, "unenhanced_sommerfeld_coefficient_mJ_per_K2_per_mol_of_atoms": 0.77, "density_g_per_cm3": 4.22, "volume_Å3_per_atom": 18.0, "magnetic_order": "ferromagnetic", "kind_of_order_is_decided_in_this_method": true, "net_moment_μB_per_formula_unit": 10.02, "dimensions_of_bonding": 2, "is_polar": false, "nearest_neighbours_Å": {"Mn–S": 2.37, "Mn–Se": 2.47, "Li–S": 2.57}, "neighbours": {"Li": "6 S at 2.57 Å [LiS₆ octahedron, angles 85 to 95°]", "Mn1": "6 Se at 2.47 Å [MnSe₆ octahedron]", "Mn2": "6 S (3 at 2.37 and 3 at 2.44 Å) [MnS₆ octahedron, angles 88 to 94°]", "Se": "3 Mn at 2.47 Å", "S1": "3 Mn at 2.44 Å and 3 Li at 2.57 Å", "S2": "3 Mn at 2.37 Å"}, "shortest_distances_of_other_pairs_Å": {"Li–Mn": 3.02, "Li–Li": 3.47, "Mn–Mn": 3.47}, "lowest_mixture_of_other_formulas": [{"formula": "LiMn2S3", "space_group": "Immm", "share_of_atoms": 0.6, "formation_energy_eV_per_atom": -1.159, "structure_is_by_analogy": true}, {"formula": "MnS2", "space_group": "P-3m1", "share_of_atoms": 0.15, "formation_energy_eV_per_atom": -0.8, "structure_is_by_analogy": true}, {"formula": "MnSe2", "space_group": "P-3m1", "share_of_atoms": 0.15, "formation_energy_eV_per_atom": -0.685, "structure_is_by_analogy": true}, {"formula": "Se", "share_of_atoms": 0.1}], "energy_above_that_mixture_meV_per_atom": 28}, "structure": {"cell": {"a": 3.468, "c": 17.283}, "sites": [["Li", "1a", 0, 0, 0], ["Mn", "1b", 0, 0, 0.5], ["Mn", "2c", 0, 0, 0.1745], ["Se", "2d", "1/3", "2/3", 0.4166], ["S", "2d", "1/3", "2/3", 0.0934], ["S", "2d", "1/3", "2/3", 0.752]], "relaxed_in": "r²SCAN+rVV10", "before_relaxation": {"source": "a calculated one from the Open Quantum Materials Database", "space_group": "P-3m1", "cell": {"a": 3.368, "c": 19.971}, "sites": [["Li", "1a", 0, 0, 0], ["Mn", "1b", 0, 0, 0.5], ["Mn", "2c", 0, 0, 0.1505], ["Se", "2d", "1/3", "2/3", 0.4255], ["S", "2d", "1/3", "2/3", 0.0833], ["S", "2d", "1/3", "2/3", 0.7857]]}}, "notes_on_the_results": {"notes": ["The crystal's relaxation moved far from the starting structure.", "Through its 6 S, Li shares faces with 2 Mn, edges with 6 Li, and corners with 12 Mn. Through its 6 Se, Mn1 shares edges with 6 Mn. Through its 6 S, Mn2 shares a face with 1 Li, edges with 6 Mn, and corners with 6 Li.", "The strongest bonds, judged by their lengths, form layers, and the shortest contact between those is Se–S at 3.54 Å.", "The formation energy is relative to bcc Li, antiferromagnetic δ-Mn (lower in r²SCAN+rVV10 than its usual form), trigonal Se and orthorhombic S₈.", "The MnSe₂ in the mixture lies 50 meV per atom below a measured form, which is in space group Pa-3 (COD 1010097)."]}, "run_times": {"relaxation_and_ground_state": ["The learned potential PET-OMat, first guess at the structure, which DFT may not use (10 atoms): 6 s on 4 vCPUs (AMD EPYC).", "r²SCAN+rVV10 single point (10 atoms, 98 k-points, spin-polarised): 13 s on 4 vCPUs (Intel Xeon).", "r²SCAN+rVV10 single point, 14 runs (spin-polarised, light settings): from 3 s (10 atoms, 288 k-points) to 63 s (20 atoms, 144 k-points) on 16 vCPUs, summing to 4.1 min.", "r²SCAN+rVV10 relaxation, 10 runs (spin-polarised): from 10 s (10 atoms, 784 k-points, 4 steps) to 81 s (20 atoms, 108 k-points, 9 steps) on 16 vCPUs, summing to 5.2 min.", "r²SCAN+rVV10 single point with band energies, 3 runs (10 atoms, 784 k-points, spin-polarised): from 11 s (bands at 168 k-points) to 18 s (bands at 32 k-points) on 16 vCPUs, summing to 46 s.", "Together these used 2.7 vCPU-hours."]}}